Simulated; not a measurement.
{"formula": "Rh3SeI7", "space_group": "P3m1", "property": "Bader charges", "method": {"name": "r²SCAN+rVV10, with Bader's analysis of the density", "program": "our DFT code", "known_error": "In our tests on over 100 crystals, our DFT code's and VASP's mean charges of an element differed by 0.01 e in the median, and by about 0.3 e at most, in perchlorates, where our DFT code's match a calculation with all the electrons."}, "notes": ["Sites are numbered by element in the order of the structure's list, and are given only where an element's atoms differ by 0.05 e or more.", "A Bader charge is not an oxidation state: in a salt it's usually smaller, and in an alloy it also counts how the atoms share the space.", "Our own script averages the atoms' charges, and gives any maximum of the density on a bond between two like atoms of a non-metal or metalloid to those atoms.", "The values leave out spin–orbit coupling.", "The remaining notes are on the crystal's structure and ground state.", "With spin–orbit coupling a gap in r²SCAN+rVV10 is usually too narrow, so it needn't be nearer the real one than the gap without."], "caution": "The crystal's structure or ground state is in some doubt; see the notes after the results.", "values": {"mean_charges_e": {"Rh": 0.3, "Se": -0.12, "I": -0.11}, "charges_of_unlike_sites_e": {"I1": -0.08, "I2": -0.14, "I3": -0.09}, "mean_basin_volumes_Å3": {"Rh": 16.4, "Se": 26.3, "I": 35.8}}, "structure": {"cell": {"a": 7.765, "c": 6.24}, "sites": [["Rh", "3d", 0.1618, 0.8382, 0], ["Se", "1a", 0, 0, 0.1906], ["I", "1b", "1/3", "2/3", 0.7679], ["I", "3d", 0.4974, 0.5026, 0.2393], ["I", "3d", 0.839, 0.161, 0.7545]], "relaxed_in": "r²SCAN+rVV10", "starting_structure": "a calculated one, made by putting other elements into a structure from the Materials Project or the Crystallography Open Database and relaxing it with the learned potential PET-OMat"}, "ground_state": {"method": "r²SCAN+rVV10", "program": "our DFT code", "energy_above_hull_meV_per_atom": 36, "magnetic_order": "none"}, "notes_on_the_results": {"notes": ["The remaining notes are on the crystal's structure and ground state.", "In our tests on compounds of Rh, Ir, Pd, Pt or Au with oxygen or a halogen, so narrow a gap in r²SCAN+rVV10 was typically 45 to 65% narrower than HSE06's, which may itself be too wide."]}, "run_times": {"this_property": ["Our DFT code, r²SCAN+rVV10 single point with Bader charges (11 atoms, 150 k-points): 64 s on 4 vCPUs (Intel Xeon)."]}}